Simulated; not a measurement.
{"formula": "Hg2TaBr5", "space_group": "I4mm", "property": "refractive index and optical absorption", "method": {"name": "r²SCAN with spin–orbit coupling, by independent particles, with the shift that would give HSE06's gap without the coupling, and without excitons, local fields or phonons", "program": "dft"}, "notes": ["Optical spectrum by independent particles, in the DFT code with r²SCAN and spin–orbit coupling, on the structure that r²SCAN+rVV10 relaxed, without excitons, local fields or phonons. Each transition is smeared by 0.1 eV, which limits how well an onset is placed."], "caution": "Some of these results are doubtful; see the notes after them.", "structure": {"cell": {"a": 9.163, "c": 6.243}, "sites": [["Hg", "4b", 0, 0.5, 0], ["Ta", "2a", 0, 0, 0.2798], ["Br", "2a", 0, 0, 0.6621], ["Br", "8c", 0.1842, 0.1842, 0.1835]], "relaxed_in": "r²SCAN+rVV10", "starting_structure": "a calculated one from the Alexandria database"}, "values": {"refractive_index_at_589_nm": null, "onset_of_direct_absorption_at_1_per_μm_eV": null}, "ground_state": {"method": "r²SCAN+rVV10", "program": "dft", "energy_above_hull_meV_per_atom": 111, "magnetic_order": "none"}, "notes_on_the_results": {"notes": ["Since the unshifted direct gap with the coupling is so narrow, none of the figures in these notes is given as a value.", "Every transition is moved up by 0.06 eV, which without the coupling would make the least direct gap 0.15 eV, as in HSE06. The coupling narrows r²SCAN's least direct gap by 0.02 eV, to 0.07 eV, which the shift makes 0.13 eV. It narrows r²SCAN's band gap by 0.02 eV, and the same change turns the 0.13 eV in HSE06 into 0.10 eV.", "Averaged over polarisations, absorption reaches 1 per μm (10⁴ cm⁻¹) at 0.16 eV, which is 0.05 eV above the band gap of 0.10 eV, and 10 per μm at 0.82 eV. At 589 nm (2.10 eV) it is 19 per μm. The value at 589 nm is rough: near that height above the edge, a sum on this k-mesh without the coupling is up to 20% off the converged absorption. The absorption that is given below without the coupling is the converged one.", "Some polarisation reaches 1 per μm at 0.13 eV, and at 0.26 eV all of them do, a spread of 0.12 eV. By axis, it is first reached at 0.13 eV across c and 0.26 eV along c.", "Up to 7 eV, the mean ε₂, smoothed by 0.1 eV, has peaks of 8.2 at 0.5 eV, 5.5 at 2.3 eV, 4.2 at 3.7 eV and 5.1 at 6.2 eV.", "With the ions held, the mean permittivity is 18.67 in the static limit, for a long-wave index of 4.32 and a birefringence of 0.028. At 589 nm the mean refractive index is 2.75 (2.43 across c and 3.30 along c), with a birefringence of 0.873. That photon's energy lies above the direct gap, so the index there is the real part of a complex one, and can change fast with the wavelength. The mean index doesn't rise from 656 nm to 486, where it is 2.75 and 2.09, so it has no Abbe number.", "Sunlight (AM1.5G) offers 69.0 mA/cm² above the band gap of 0.10 eV, of which a film 500 nm thick on a mirror, with no reflection at its front, absorbs 68.9. With only the radiative loss of a perfect absorber with that gap, the film's efficiency would be 0.2%.", "Without the coupling, by the same functional and shift, absorption would reach 1 per μm at 0.19 eV, which is 0.06 eV above its band gap of 0.13 eV; the spread between polarisations would be 0.14 eV; at 589 nm the absorption would be 13 per μm and the index 2.64; the film's efficiency would be 0.4%.", "Local fields would lower the index and the absorption most for light polarised perpendicular to its chains. The coupling could be strong enough here to have inverted the bands, which this crystal's symmetry wouldn't show. If it has, this isn't an ordinary insulator's spectrum. With the coupling the unshifted direct gap is under 0.15 eV. In this sum one k-point at so narrow a gap stands for its whole cell of the mesh, or is missed, so the absorption near the edge and the permittivity can be out several times over.", "The remaining notes are on the crystal's structure and ground state.", "The crystal's relaxation moved far from the starting structure.", "In r²SCAN+rVV10, a gap as narrow as this crystal's is often half the real one, or less.", "Spin–orbit coupling takes the ground state's density of states at the Fermi level from 0.00 to 0.08 per eV per atom."], "on_the_method": {"known_error": "Our tests don't cover a spectrum that fails its checks."}}, "run_times": {"this_property": ["r²SCAN single point, 2 runs (8 atoms): 13 s (32 k-points) and 23 s (320 k-points) on 4 vCPUs (Intel Xeon).", "r²SCAN single point with band energies (8 atoms, 180 k-points, bands at 95 k-points): 16 s on 16 vCPUs (Intel Xeon).", "r²SCAN single point with band energies (8 atoms, 180 k-points, bands at 25 k-points): 22 s on 4 vCPUs (Intel Xeon).", "HSE06 single point with band energies, 3 runs (8 atoms, 81 k-points): from 21 s (bands at 1 k-point) to 35 s (bands at 4 k-points) on 16 vCPUs (Intel Xeon), summing to 88 s.", "HSE06 single point (8 atoms, 81 k-points): 26 s on 16 vCPUs (Intel Xeon).", "r²SCAN+SOC single point with band energies (8 atoms, 108 k-points, with a search for the band edges over many further k-points): 15 s on 16 vCPUs (Intel Xeon).", "r²SCAN+SOC ground state and band symmetries (8 atoms, 6×6×6 k-mesh): 43 s on 16 vCPUs (Intel Xeon).", "r²SCAN+SOC single point with independent-particle optics (8 atoms, 5×5×5 k-mesh, 20×20×20 k-mesh for the optics, 190 bands): 15 min on 16 vCPUs (Intel Xeon).", "r²SCAN single point with independent-particle optics (8 atoms, 5×5×5 k-mesh, 20×20×20 k-mesh for the optics, 95 bands): 1.9 min on 16 vCPUs (Intel Xeon).", "r²SCAN single point with independent-particle optics (8 atoms, 256 k-points, 128-point k-mesh for the optics, 95 bands, k·p interpolation between the k-points): 80 s on 4 vCPUs (Intel Xeon).", "Together these used 5.5 vCPU-hours."]}}